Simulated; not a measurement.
{"formula": "Ni2TiGa", "space_group": "Fm-3m", "property": "relaxed structure and ground state", "method": {"name": "r²SCAN+D3", "program": "dft", "in_general": "The crystal is relaxed with density functional theory in a plane-wave PAW code, using r²SCAN+D3, with spin. That is r²SCAN, a meta-GGA functional, with the D3(BJ) correction for dispersion forces. DFT starts from a learned potential's guess (PET-MAD or PET-OMat) where that lies near the starting structure, and from the starting structure too where the guess goes far. A few collinear magnetic orders are tried wherever a moment survives, and the relaxation keeps the starting symmetry unless such an order lowers it. All this is at 0 K, for perfectly ordered crystals, without zero-point energy, spin–orbit coupling or a Hubbard U. D3 adds an attraction between pairs of atoms, whose strength goes by their elements and their numbers of neighbours. It is used with Becke–Johnson damping and without its three-body term. D4 has one, but its pair terms differ too, since they depend on charges and have other fitted numbers. In the binding between layers, chains or molecules, that difference outweighed the triples in about half of 38 crystals that we compared. For some elements the pairs' strength can change abruptly with the number of neighbours, which put steps of up to 75 meV per atom in the energies of their measured crystals as we scaled the cells. Such steps turned up with Cr, Mn, Fe, Co, Ni, Ge, Mo, Tc, Ru, Pd, In, Sn, W, Re, Tl and Pb, though seldom with some of them."}, "notes": ["The dispersion term of r²SCAN+D3 can change abruptly with an atom's number of neighbours. As we scaled measured crystals' cells, this put steps of up to 15 meV per atom in the energies of some with Ni. We didn't check this crystal or its elements' references for such a step. One could make its cell and energy wrong."], "structure": {"cell": {"a": 5.8}, "sites": [["Ni", "8c", 0.25, 0.25, 0.25], ["Ti", "4a", 0, 0, 0], ["Ga", "4b", 0.5, 0.5, 0.5]], "relaxed_in": "r²SCAN+D3", "starting_structure": "a measured one from the Crystallography Open Database", "before_relaxation": {"space_group": "Fm-3m", "cell": {"a": 5.88}, "sites": [["Ni", "8c", 0.25, 0.25, 0.25], ["Ti", "4a", 0, 0, 0], ["Ga", "4b", 0.5, 0.5, 0.5]]}}, "values": {"volume_Å3_per_atom": 12.19, "density_g_per_cm3": 8.0, "formation_energy_eV_per_atom": -0.578, "band_gap_eV": 0.0, "magnetic_order": "none"}, "measured": ["Measured at an unlisted temperature: a = 5.880 Å (Dopovidi Akademii Nauk Ukrains'koi RSR, page 1329, 1962; COD 1522461). The relaxed volume is 4.0% smaller."], "notes_on_the_results": {"notes": ["Relaxed Ni₂TiGa: space group Fm-3m, 4 atoms in the primitive cell, 12.19 Å³ per atom, 8.00 g/cm³", "Neighbours: Ni has 4 Ti at 2.51 Å, 4 Ga at 2.51 Å and 6 Ni at 2.90 Å. Ti has 8 Ni at 2.51 Å and 6 Ga at 2.90 Å. Ga has 8 Ni at 2.51 Å and 6 Ti at 2.90 Å.", "Formation energy: −0.578 eV per atom, from ferromagnetic fcc Ni (space group Fm-3m), ω-Ti (space group P6/mmm; r²SCAN+D3 puts this form 22 meV per atom lower than hcp Ti) and α-Ga (space group Cmce).", "Magnetism: no moments. No lower state came from starting with parallel or opposed spins.", "Band gap (r²SCAN+D3): none, so it is a metal. The density of states at the Fermi level, averaged over about 0.1 eV, is 0.83 per eV per atom."]}, "run_times": {"this_calculation": ["r²SCAN+D3 single point, 16 runs: from 3 s (4 atoms, 9×9×9 k-mesh, light settings) to 14 s (8 atoms, 432 k-points, spin-polarised, light settings) on 4 vCPUs, summing to 2.1 min.", "r²SCAN+D3 relaxation, 2 runs (4 atoms): 4 s (9×9×9 k-mesh, 5 steps) and 12 s (16×16×16 k-mesh, 4 steps) on 4 vCPUs (AMD EPYC).", "r²SCAN+D3 single point with band energies (4 atoms, 1,024 k-points, bands at 145 k-points): 5 s on 4 vCPUs (AMD EPYC).", "s-dftd3, D3 dispersion energies at several volumes (4 atoms): 1 s on 4 vCPUs (Intel Xeon).", "Together these used 9.7 vCPU-minutes."]}}